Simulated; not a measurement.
{"what": "the O 1s, As 3d and Al 2p XPS lines at a defect", "defect": "a dangling bond on As, backed by one Al, one Ga and one In", "passivant": "OH", "place": "0.8 Å into the In₀.₅Ga₀.₅As from interface 2, the lower As-terminated (001) face of In₀.₅Ga₀.₅As under Al₂O₃", "stack": "Al₂O₃ on As-terminated In₀.₅Ga₀.₅As(001)", "series": ["XPS lines: one dangling bond's passivants (at H107, a dangling bond on As, backed by one Al, one Ga and one In) in a stack of Al₂O₃ on As-terminated In₀.₅Ga₀.₅As(001), by the passivant"], "model": "The clean cell has 247 atoms and is 11.8 × 11.7 Å in the plane. It repeats 20 Å of In₀.₅Ga₀.₅As and 12 Å of amorphous Al₂O₃, with no vacuum. The cell is a periodic stack of 20 Å of In₀.₅Ga₀.₅As(001), at its own r²SCAN lattice in the plane, and 12 Å of amorphous Al₂O₃, of about 3.2 g/cm³. The alloy is ordered, with In and Ga in alternate planes that are normal to the interface. The channel's two faces have 13 As–Al and 4 As–H bonds, and 4 As–As between their own atoms. The film has just enough oxygen to close every shell. The learned potentials NEP89 and PET-MAD melted the film and cooled it over about 110 ps, with restraints that kept the faces' chosen bonds, the layers and a small dipole, and kept it from crystallising. It was chosen from several such quenches for a clean gap and a weak field in the channel, in r²SCAN. r²SCAN made and undid 12 defects in it, to let it settle, and relaxed its atoms and its period. A real interface has many local structures, and this is only one model. Its faces' As was allowed to bond to the film's metal but not to O, which sets a large dipole. Seven As atoms there are threefold. In HSE06 the film's bands, and probably its defects' levels with them, lie 1.7 eV lower against the channel than on a cation-terminated (001) face, and the barrier for electrons is 1.1 eV in place of 2.8. Measured barriers are nearer the latter.", "method": "XPS binding energies by ΔSCF in VASP 6.6.1, with plane waves to 420 eV and PAW potentials, in the screened hybrid HSE06, the meta-GGA r²SCAN and the GGA PBEsol, each self-consistent. A binding energy is the total energy with one core electron taken from one atom, less the ground state's, with the atoms held. The valence electrons relax about the hole. The hole is spherical and has no spin, and the other core electrons are frozen, so there are no multiplets, spin–orbit splittings, satellites or widths. The structures were relaxed beforehand in our DFT code's HSE06. The runs have the one k-point (¼, ¼, ¼). The electron leaves the cell, and the hole's periodic images are removed by this study's own solution of Komsa and Pasquarello's model, with the layers' calculated optical permittivities. That leaves a lone hole at its nearest interface, with the thick layer on each side going on for ever, and with any layer of under 8.5 Å between them as it is. No layer has free carriers. The defect has the lowest form that a search found near its site, from starts that were built by rule or proposed by learned potentials. It's named as it was built, and its bonds show what it became. Only a few of the added and near atoms have a hole. Most near ones were picked for a bond to an added atom or for the largest change of their potential in our DFT code, so they aren't typical. Each charge has the spin that a search for lower electronic states found in our DFT code, and keeps it with the hole. Of the charges that stayed at the defect, those given are up to three that HSE06 has lowest as the Fermi level crosses the gap of In₀.₅Ga₀.₅As, with the one at its top, and the neutral one of a bare O vacancy. None under −4 was tried, and those over +4 only for some impurities and added protons. The defect's own images are removed by that model too, with static permittivities, and its cell is lined up with the clean stack at the far atoms. The PAW files are Al_GW, As_GW, Ga_d, H, In_d and O. VASP's warning from BRMIX comes once, as a charged cell's run starts from neutral atoms' densities, and is harmless there. Where mixing didn't settle, a run went on by direct minimisation, and any error from FEXCP is that first try's.", "known_errors": "Against measurements, this study's HSE06 values (r²SCAN's at metals) were off on average by 0.32 eV (28.4%) in 55 shifts of atoms at interfaces or defects (with the right sign in 50 of the 51 of 0.3 eV or more), 0.33 eV (12.1%) in 16 shifts between layers (with the right sign in 16 of the 16 of 0.3 eV or more) and 0.42 eV (42% of a typical shift of 1 eV) in 38 lines counted from another element's or from a metal's Fermi level. Our marks are 25% with nine right signs in ten for each of the first two groups, and 0.5 eV for the third. By those, the first misses. Without GeO₂'s values, whose miss led us to change Ge's PAW file, the first group was 0.29 eV (26.6%) off, and the first misses. 49 more measured values have no calculated one. A measured peak's assignment to a bonding is itself often inferred, and some were measured on another shell, as Ga's and Ge's 3d. Of the shifts in the first two groups, O's 12 were 0.50 eV (32.1%) off; As's 2 were 0.53 eV (54%) off. As a test of the frozen core, HSE06's shifts between gas molecules were set against all-electron ΔSCF in PySCF: O 1s was, on average over 15 shifts, 0.02 eV (1%) off; As 3d was, in one shift, 0.16 eV (4%) too large; Al 2p was, on average over 2 shifts, 0.15 eV (12%) off. In r²SCAN, a cell of twice the area moved six shifts in three clean stacks by up to 0.04 eV (4% of a shift of 1 eV), and a 4 × 4 mesh of k-points by up to 0.01. A shift between two layers includes this model's interface dipole. Its error can only be judged from the band offsets, which have the functional's own error too. In our DFT code's HSE06 its barrier for holes from In₀.₅Ga₀.₅As into amorphous Al₂O₃, as a mean over its interfaces, is 1.17 eV (44%) over one laboratory's measurement. Over this study's defects the size checks average 0.02, 0.03 and 0.07 eV at charges 0, ±1 and ±2 (about 9, 3 and 6% of the initial-state changes), though far-reaching forms have none. At ±3 and ±4, where few have one, the correction for the defect's images averages 0.4 eV (25%). No higher charge has one, so those are the least sure. ", "notes": ["With the defect in charge −1, the defect has rebonded, and left the site at which it was built; the passivant has left the defect's own atoms, and bonds to Al152 and Al188.", "With the defect in charge −2, the defect has rebonded, and left the site at which it was built; the passivant has left the defect's own atoms, and bonds to Al152 and Al188.", "An unpaired electron splits the lines of the atoms that it lies on, and the values are of the mean."], "conventions": "A shift is positive where the binding energy is higher, and counts from a layer's mean line in the clean stack: O 1s and Al 2p from that of the amorphous Al₂O₃ and As 3d from that of the In₀.₅Ga₀.₅As. A mean line is that of the layer's regular inner atoms, with their mean initial state and the mean screening of up to three of them. A shift's initial-state part is that of the core's Kohn–Sham level in the ground state, and its final-state part is the rest, which comes from how the hole is screened. Each binding energy is calculated as a difference from the same line in a gas, and put on an absolute scale by the measured O 1s at 539.9 eV in H₂O (as given in Huang, J. Chem. Theory Comput., 20, 7990, 2024) and Al 2p at 79.33 eV in Al(C₅H₇O₂)₃ (as given in Schaaf, Lawrence Berkeley Laboratory preprint LBL-4176, 1975, on an old scale that is probably about 0.2 eV low). A shift uses no measured value. The valence edge of In₀.₅Ga₀.₅As is its bulk's, at the layer's middle in the clean stack, in each functional's own bands, and a crystal's includes spin–orbit coupling. Its distance from this cell's last filled level is our DFT code's, with r²SCAN's for PBEsol. A measurement from the Fermi level is higher by that level's height over the edge. An IAO charge is an atom's charge in our DFT code's intrinsic atomic orbitals, in HSE06, without the hole. Atoms keep their numbers in the clean stack. A depth counts from the plane that divides two layers, which an interface's own atoms can lie on either side of. Interface 1 is the upper As-terminated (001) face of In₀.₅Ga₀.₅As under Al₂O₃. Interface 2 is the lower As-terminated (001) face of In₀.₅Ga₀.₅As under Al₂O₃. Added atoms follow the last. A change is an atom's binding energy with the defect, less its own in the clean stack. Places in Å count from the defect's centre, with z across the layers. In the model of the images the defect is three Gaussian charges of either sign, at that centre and 4 Å above and below it, which add up to its own and are fitted to the far atoms' levels.", "mean_lines_of_the_clean_stack": [{"line": "As 3d", "layer": "In₀.₅Ga₀.₅As", "inner_atoms": 40, "of_which_a_hole_counts_in_the_mean": 1, "shift_eV": "the zero", "As 3d binding energy from the valence edge of In₀.₅Ga₀.₅As, less that of gaseous AsH₃ from the vacuum, eV": {"HSE06": -8.48, "r²SCAN": -8.38, "PBEsol": -8.05}, "standard_deviation_of_their_initial_state_shifts_in_PBEsol_eV": 0.08, "slope_of_the_layer's_initial_state_shifts_along_z_in_PBEsol_eV_per_nm": 0.02, "part of the line that is screening by the other layers, in the continuum model, eV": 0.02}, {"line": "Al 2p", "layer": "amorphous Al₂O₃", "inner_atoms": 30, "of_which_a_hole_counts_in_the_mean": 3, "shift_eV": "the zero", "Al 2p binding energy from the valence edge of In₀.₅Ga₀.₅As, eV": {"HSE06": 75.68, "r²SCAN": 75.85, "PBEsol": 75.85}, "standard_deviation_of_their_initial_state_shifts_in_PBEsol_eV": 0.36, "slope_of_the_layer's_initial_state_shifts_along_z_in_PBEsol_eV_per_nm": -0.28, "part of the line that is screening by the other layers, in the continuum model, eV": -0.17}, {"line": "O 1s", "layer": "amorphous Al₂O₃", "inner_atoms": 44, "of_which_a_hole_counts_in_the_mean": 3, "shift_eV": "the zero", "O 1s binding energy from the valence edge of In₀.₅Ga₀.₅As, eV": {"HSE06": 532.14, "r²SCAN": 532.39, "PBEsol": 532.46}, "standard_deviation_of_their_initial_state_shifts_in_PBEsol_eV": 0.48, "slope_of_the_layer's_initial_state_shifts_along_z_in_PBEsol_eV_per_nm": -0.28, "part of the line that is screening by the other layers, in the continuum model, eV": -0.17}], "the_same_atoms_in_the_clean_stack": [{"atom": "As2", "place": "1.0 Å into the In₀.₅Ga₀.₅As from interface 2", "bonds_angstrom": {"H107": 1.521, "Ga12": 2.49, "Al188": 2.568, "In13": 2.792}, "iao_charge": -0.11, "As 3d shift, eV": {"HSE06": 0.81, "r²SCAN": 0.8, "PBEsol": 0.62}, "parts_of_PBEsol's_shift_eV": {"initial_state": 0.3, "final_state": 0.32}}, {"atom": "Al188", "place": "1.5 Å into the amorphous Al₂O₃ from interface 2", "bonds_angstrom": {"O163": 1.802, "O133": 1.843, "O231": 1.989, "O175": 1.991, "As2": 2.568}, "iao_charge": 1.14, "Al 2p shift, eV": {"HSE06": -0.27, "r²SCAN": -0.31, "PBEsol": -0.3}, "parts_of_PBEsol's_shift_eV": {"initial_state": 0.55, "final_state": -0.85}}], "with_the_defect": [{"charge": "0", "net_spin_moment_mu_B": 0, "Fermi levels at which our DFT code's HSE06 has it lowest of the charges that stayed at the defect, in eV over the valence edge of In₀.₅Ga₀.₅As where that layer comes nearest, in a gap of 0.52 eV": [0.0], "place": "0.6 Å into the In₀.₅Ga₀.₅As from interface 2", "new_bonds_angstrom": {"As2–O248": 2.0, "Al188–O248": 1.83, "O248–H249": 0.97}, "broken_bonds_angstrom": {"As2–Al188": 2.97}, "atoms_with_a_hole": [{"atom": "O248", "which": "added", "place": "0.2 Å into the In₀.₅Ga₀.₅As from interface 2", "bonds_angstrom": {"H249": 0.972, "Al188": 1.827, "As2": 2.005}, "bond_angles_degrees": [102, 110, 119], "iao_charge": -0.7, "O 1s shift, eV": {"HSE06": 0.23, "PBEsol": 0.06}, "parts_of_PBEsol's_shift_eV": {"initial_state": 1.03, "final_state": -0.97}}, {"atom": "As2", "which": "bonded to the added O", "place": "1.1 Å into the In₀.₅Ga₀.₅As from interface 2", "bonds_angstrom": {"O248": 2.005, "Ga12": 2.512, "In13": 2.703}, "bond_angles_degrees": [87, 100, 112], "iao_charge": 0.15, "As 3d shift, eV": {"HSE06": 1.2, "r²SCAN": 1.02, "PBEsol": 0.84}, "parts_of_PBEsol's_shift_eV": {"initial_state": 0.85, "final_state": -0.01}, "change_eV": {"HSE06": 0.39, "r²SCAN": 0.22, "PBEsol": 0.21}, "parts_of_PBEsol's_change_eV": {"initial_state": 0.55, "final_state": -0.34}}, {"atom": "Al188", "which": "bonded to the added O", "place": "1.6 Å into the amorphous Al₂O₃ from interface 2", "bonds_angstrom": {"O163": 1.785, "O248": 1.827, "O133": 1.861, "O175": 1.976, "O231": 1.98}, "iao_charge": 1.29, "Al 2p shift, eV": {"HSE06": 0.12, "r²SCAN": 0.08, "PBEsol": 0.01}, "parts_of_PBEsol's_shift_eV": {"initial_state": 0.42}, "change_eV": {"HSE06": 0.39, "r²SCAN": 0.38, "PBEsol": 0.31}, "parts_of_PBEsol's_change_eV": {"initial_state": -0.13, "final_state": 0.44}}], "near_atoms_angstrom": {"O248": [0.36, 0.34, -0.4], "H249": [-0.19, 1.06, -0.04], "As2": [-0.17, -1.4, 0.44], "Al188": [0.26, -0.05, -2.18], "Ga12": [-1.32, -0.04, 2.2], "O175": [1.98, -0.97, -1.86], "O231": [-1.69, 0.25, -2.41], "O163": [0.45, 1.52, -2.99], "As3": [-3.2, 0.89, 0.68], "In13": [1.82, -2.49, 1.9], "As20": [0.29, 1.55, 3.3], "Al115": [2.23, -2.71, -1.38], "O133": [0.12, -1.17, -3.66], "As4": [-0.42, 3.76, 0.76], "Al118": [-3.46, 0.67, -1.75], "In15": [1.9, 3.12, 1.69], "O177": [-1.54, -2.93, -2.53], "O176": [3.18, 1.51, -2.66], "O127": [1.06, -3.72, -2.24], "O131": [-1.6, 3.41, -2.48], "Al218": [-0.3, 4.22, -1.55]}, "PBEsol's initial-state changes of the near atoms' lines, with no hole, eV": {"As2 3d": 0.55, "Al188 2p": -0.13, "Ga12 2p": 0.03, "O175 1s": 0.0, "O231 1s": -0.03, "O163 1s": -0.13, "As3 3d": 0.07, "In13 3d": -0.16, "As20 3d": 0.08, "Al115 2p": -0.03, "O133 1s": -0.02, "As4 3d": 0.08, "Al118 2p": 0.06, "In15 3d": 0.04, "O177 1s": -0.07, "O176 1s": -0.01, "O127 1s": -0.06, "O131 1s": 0.01, "Al218 2p": 0.02}}, {"charge": "−1", "net_spin_moment_mu_B": 1, "hirshfeld_spins_in_dft's_HSE06": {"As2": 0.23}, "place": "0.1 Å into the In₀.₅Ga₀.₅As from interface 2", "new_bonds_angstrom": {"Al129–O163": 2.05, "Al152–O248": 2.05, "Al188–O248": 1.84, "O248–H249": 0.96}, "broken_bonds_angstrom": {"Al184–O214": 2.86}, "atoms_with_a_hole": [{"atom": "O248", "which": "added", "place": "0.7 Å into the amorphous Al₂O₃ from interface 2", "bonds_angstrom": {"H249": 0.958, "Al188": 1.838, "Al152": 2.048}, "bond_angles_degrees": [99, 122, 126], "iao_charge": -0.78, "O 1s shift, eV": {"HSE06": -0.47, "r²SCAN": -0.46, "PBEsol": -0.49}, "parts_of_PBEsol's_shift_eV": {"initial_state": -0.25, "final_state": -0.24}}, {"atom": "As2", "which": "2.3 Å from the defect's centre", "place": "0.8 Å into the In₀.₅Ga₀.₅As from interface 2", "bonds_angstrom": {"Ga12": 2.481, "In13": 2.687, "Al188": 2.733}, "bond_angles_degrees": [95, 108, 121], "iao_charge": -0.25, "As 3d shift, eV": {"HSE06": -0.44, "r²SCAN": -0.44, "PBEsol": -0.4}, "parts_of_PBEsol's_shift_eV": {"initial_state": -0.15, "final_state": -0.25}, "change_eV": {"HSE06": -1.25, "r²SCAN": -1.24, "PBEsol": -1.03}, "parts_of_PBEsol's_change_eV": {"initial_state": -0.45, "final_state": -0.58}}, {"atom": "Al188", "which": "bonded to the added O", "place": "1.4 Å into the amorphous Al₂O₃ from interface 2", "bonds_angstrom": {"O248": 1.838, "O133": 1.937, "O163": 1.95, "O175": 1.985, "O231": 2.117, "As2": 2.733}, "iao_charge": 1.13, "Al 2p shift, eV": {"HSE06": -0.84, "r²SCAN": -0.85, "PBEsol": -0.82}, "parts_of_PBEsol's_shift_eV": {"initial_state": 0.09, "final_state": -0.91}, "change_eV": {"HSE06": -0.57, "r²SCAN": -0.55}, "parts_of_PBEsol's_change_eV": {"initial_state": -0.46, "final_state": -0.06}}], "near_atoms_angstrom": {"H249": [0.6, 1.06, 0.1], "O248": [0.26, 1.01, -0.79], "Al188": [-0.3, -0.58, -1.52], "As2": [-0.86, -2.07, 0.69], "O175": [1.44, -1.51, -1.34], "O231": [-2.34, -0.16, -1.94], "Ga12": [-1.8, -0.55, 2.41], "O163": [-0.13, 0.64, -3.04], "Al152": [1.1, 1.85, -2.46], "O176": [2.65, 0.97, -2.21], "Al115": [1.6, -3.25, -0.84], "In15": [1.3, 2.68, 2.27], "As4": [-1.0, 3.4, 1.34], "Al218": [-0.92, 3.6, -1.03], "In13": [1.11, -3.02, 2.26], "Al240": [-1.93, 1.3, -3.25], "O160": [0.68, 3.51, -1.86], "O131": [-2.18, 2.77, -1.99], "As7": [3.61, 1.68, 0.94], "O177": [-2.18, -3.54, -1.99], "As1": [-2.77, -4.55, 1.05]}, "PBEsol's initial-state changes of the near atoms' lines, with no hole, eV": {"Al188 2p": -0.46, "As2 3d": -0.45, "O175 1s": -0.36, "O231 1s": -0.32, "Ga12 2p": -0.21, "O163 1s": -0.63, "Al152 2p": -0.25, "Al115 2p": -0.19, "In15 3d": -0.1, "As4 3d": -0.11, "Al218 2p": -0.17, "In13 3d": -0.28, "Al240 2p": -0.42, "O160 1s": -0.47, "O131 1s": -0.12, "As7 3d": -0.08, "O177 1s": -0.61}}, {"charge": "−2", "net_spin_moment_mu_B": 0, "place": "0.1 Å into the In₀.₅Ga₀.₅As from interface 2", "new_bonds_angstrom": {"Al129–O163": 2.0, "Al152–O248": 1.98, "Al188–O248": 1.84, "O248–H249": 0.96}, "broken_bonds_angstrom": {"Al184–O214": 2.93}, "atoms_with_a_hole": [{"atom": "O248", "which": "added", "place": "0.7 Å into the amorphous Al₂O₃ from interface 2", "bonds_angstrom": {"H249": 0.958, "Al188": 1.843, "Al152": 1.981}, "bond_angles_degrees": [101, 121, 126], "iao_charge": -0.78, "O 1s shift, eV": {"HSE06": -0.62, "r²SCAN": -0.61, "PBEsol": -0.63}, "parts_of_PBEsol's_shift_eV": {"initial_state": -0.49}}, {"atom": "As2", "which": "2.3 Å from the defect's centre", "place": "0.8 Å into the In₀.₅Ga₀.₅As from interface 2", "bonds_angstrom": {"Ga12": 2.447, "Al188": 2.591, "In13": 2.666}, "bond_angles_degrees": [94, 110, 120], "iao_charge": -0.34, "As 3d shift, eV": {"HSE06": -0.89, "r²SCAN": -0.89, "PBEsol": -0.86}, "parts_of_PBEsol's_shift_eV": {"initial_state": -0.89, "final_state": 0.03}, "change_eV": {"HSE06": -1.7, "r²SCAN": -1.69, "PBEsol": -1.49}, "parts_of_PBEsol's_change_eV": {"initial_state": -1.18, "final_state": -0.31}}, {"atom": "Al188", "which": "bonded to the added O", "place": "1.3 Å into the amorphous Al₂O₃ from interface 2", "bonds_angstrom": {"O248": 1.843, "O175": 1.972, "O133": 1.974, "O163": 1.981, "O231": 2.21, "As2": 2.591}, "iao_charge": 1.09, "Al 2p shift, eV": {"HSE06": -1.13, "r²SCAN": -1.13, "PBEsol": -1.09}, "parts_of_PBEsol's_shift_eV": {"initial_state": -0.28, "final_state": -0.81}, "change_eV": {"HSE06": -0.86, "r²SCAN": -0.83, "PBEsol": -0.79}, "parts_of_PBEsol's_change_eV": {"initial_state": -0.83, "final_state": 0.04}}], "near_atoms_angstrom": {"H249": [0.63, 1.07, 0.11], "O248": [0.29, 0.98, -0.78], "Al188": [-0.29, -0.65, -1.43], "As2": [-0.91, -2.04, 0.67], "O175": [1.44, -1.58, -1.33], "O163": [-0.17, 0.55, -2.99], "Ga12": [-1.8, -0.56, 2.41], "O231": [-2.4, -0.19, -1.91], "Al152": [1.06, 1.78, -2.42], "O176": [2.63, 0.91, -2.2], "Al142": [2.77, -0.83, -2.19], "As4": [-1.06, 3.29, 1.36], "In15": [1.25, 2.64, 2.31], "Al115": [1.6, -3.32, -0.81], "Al218": [-0.96, 3.54, -0.99], "In13": [1.02, -3.02, 2.23], "Al240": [-1.98, 1.23, -3.19], "O160": [0.64, 3.45, -1.83], "O131": [-2.22, 2.72, -1.96], "As7": [3.57, 1.62, 0.96], "O177": [-2.21, -3.63, -1.88]}, "PBEsol's initial-state changes of the near atoms' lines, with no hole, eV": {"Al188 2p": -0.83, "As2 3d": -1.18, "O175 1s": -0.63, "O163 1s": -0.84, "O231 1s": -0.7, "Al152 2p": -0.47, "O176 1s": -0.62, "Al142 2p": -0.57, "As4 3d": -0.37, "In15 3d": -0.3, "Al115 2p": -0.42, "Al218 2p": -0.44, "In13 3d": -0.53, "Al240 2p": -0.66, "O160 1s": -0.69, "O131 1s": -0.4, "As7 3d": -0.31, "O177 1s": -0.82}}], "agreement_of_the_functionals_on_the_changes": {"margin": 0.1, "all methods": {"on_each_atom's_sign": {"agree": 6, "disagree": 0}, "on_each_pair's_order": {"agree": 14, "disagree": 0, "too_close_to_tell": 1}}, "r²SCAN against HSE06": {"on_each_atom's_sign": {"agree": 6, "disagree": 0}, "on_each_pair's_order": {"agree": 14, "disagree": 0, "too_close_to_tell": 1}, "mean_difference": -0.0183, "mean_absolute_difference_as_percent_of_the_mean_size": 4.8, "mean_absolute_difference_in_changes_between_atoms_as_percent_of_their_mean_size": 7.0}, "PBEsol against HSE06": {"on_each_atom's_sign": {"agree": 6, "disagree": 0}, "on_each_pair's_order": {"agree": 14, "disagree": 0, "too_close_to_tell": 1}, "mean_difference": 0.0483, "mean_absolute_difference_as_percent_of_the_mean_size": 15.7, "mean_absolute_difference_in_changes_between_atoms_as_percent_of_their_mean_size": 18.5}}, "median minutes for one hole on 32 CPUs, with each functional starting from the last one's orbitals": {"PBEsol": 5.1, "r²SCAN": 7.2, "HSE06": 35.6}, "run_times": ["single points of the ground state in VASP, in PBEsol, then r²SCAN, then HSE06, 4 runs (247 to 248 atoms): 3,650 to 7,610 s each on 32 vCPUs (AMD EPYC, Intel Xeon).", "single points with a core hole in VASP, in PBEsol, then r²SCAN, then HSE06, 18 runs (247 to 248 atoms): 1,968 to 5,695 s each on 32 vCPUs (AMD EPYC, Intel Xeon).", "single points with a core hole in VASP, in PBEsol, then r²SCAN (248 atoms): 1,653 s on 32 vCPUs (AMD EPYC)."]}